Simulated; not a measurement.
{"formula": "Fe3Pd4", "space_group": "C2/m", "property": "orbital make-up of the electronic states", "method": {"name": "r²SCAN, with Löwdin's projections of the states", "program": "our DFT code", "known_error": "In our tests on 61 crystals, our DFT code and VASP agreed within 0.05 eV on a centre and 1 point on a share nine times in ten, but another choice of orbitals often changes a share by 10 to 60% of itself, and typically moves a centre by 0.1 eV, or by 0.3 for an early metal's d and 0.7 for a metal's p."}, "notes": ["Our DFT code projects the states on free atoms' orbitals, made orthogonal by Löwdin's method, and our own script averages over energy, so counts and shares are approximate.", "A shell's centre is the mean energy of the middle 80% of its filled states, over all its element's atoms, and its marks are the means around their 10% and 90% points. Its count includes its share of the bonds, so a formally empty shell has one too.", "Energies are from the Fermi level, and states are counted down to −12 eV. A shell may have gaps between its marks, so its centre is a mean and needn't be a level. Weight in a distant band can pull a mark far out, and the centre too.", "Densities of states are of both spins, and are converged to about 5%, except beside narrow peaks and in dips. Those at the Fermi level are averaged over about 0.1 eV, so beside a steep edge they take in its tail.", "The rest of the states lies in shells that aren't named, such as most elements' outer s, or in no orbital, as between the atoms. Most metals' empty p shells aren't projected on, so their neighbours' counts and shares take in part of that weight.", "The remaining notes are on the crystal's structure and ground state.", "r²SCAN puts the magnetic metals Cr, Fe and Co too low in energy beside many of their compounds, so one that has been made can seem unstable, most of all where that element is among its competing phases.", "r²SCAN can give a metal moments that are too large, or that the real one lacks, and can choose the wrong order."], "values": {"filled_shells": {"Fe 3d": {"electrons_per_atom": 6.5, "centre_eV": -3.29, "lower_mark_eV": -5.3, "upper_mark_eV": -0.8}, "Pd 4d": {"electrons_per_atom": 9.3, "centre_eV": -3.17, "lower_mark_eV": -5.2, "upper_mark_eV": -1.2}}, "states_at_the_fermi_level_per_eV_per_atom": 0.53, "mean_states_per_eV_per_atom_in_ranges_from_the_fermi_level": {"−1.5 to 0 eV": 0.97, "−0.3 to 0 eV": 0.63, "0 to 0.3 eV": 0.58, "0 to 1.5 eV": 0.78}, "shares_at_the_fermi_level_percent": {"Fe 3d": 49, "Pd 4d": 26, "the rest": 25}, "states_at_the_fermi_level_per_eV_per_atom_of_its_element": {"Fe 3d": 0.61, "Pd 4d": 0.24}}, "structure": {"cell": {"a": 8.71, "b": 3.814, "c": 5.893, "beta": 94.54}, "sites": [["Fe", "2a", 0, 0, 0], ["Fe", "4i", 0.2748, 0, 0.857], ["Pd", "4i", 0.1456, 0, 0.4151], ["Pd", "4i", 0.4346, 0, 0.2645]], "relaxed_in": "r²SCAN", "starting_structure": "a calculated one from the Alexandria database"}, "ground_state": {"method": "r²SCAN", "program": "our DFT code", "energy_above_hull_meV_per_atom": 34, "magnetic_order": "ferromagnetic"}, "notes_on_the_results": {"notes": ["Within 1.5 eV of the Fermi level the density of states, per eV and atom and averaged over about 0.1 eV, is highest (1.71) at the lower end of that range. Within 1.5 eV of the Fermi level it is lowest (0.52) at +0.05 eV."]}, "run_times": {"this_property": ["Our DFT code, r²SCAN single point with density of states (7 atoms, 600 k-points, 3,971-point k-mesh for the density of states, spin-polarised): 85 s on 16 vCPUs (AMD EPYC)."]}}